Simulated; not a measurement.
{"formula": "YbZn", "space_group": "Pm-3m", "property": "surface energy and work function", "of": {"face": "(1 1 1)", "termination": "half a plane of Zn, with Yb at 1.02 Å beneath it as cut"}, "method": {"name": "r²SCAN on a slab", "program": "dft", "known_error": "In our r²SCAN tests, work functions were 0.2 eV too low on average and up to 0.7 (37 faces of 16 crystals), and five elements' mean surface energies within 21% of measurement; compounds' are untested."}, "notes": ["The surface stress is rough: in our test on one face of a metal, it went from 0.8 to 1.9 N/m with the mesh and the thickness.", "The cut leaves half of one plane on each side, and a face that ends in a whole plane can have very different values.", "The cut breaks 27.6 Yb–Zn (3.07 Å) and 13.8 Yb–Yb (3.54 Å) bonds per nm², for the two new faces together.", "The slab is bare and stoichiometric. A learned potential (PET-OMat) chose its cut and starting positions, from which r²SCAN relaxed it. A reconstruction may have been missed, and no other thickness was tried.", "The values leave out spin–orbit coupling.", "The remaining notes are on the crystal's structure and ground state.", "r²SCAN binds trivalent Yb too weakly, by about 0.6 eV for each Yb atom beyond its usual error, and divalent YbCl₂ by 0.4, in our tests against measurement. It also puts Yb's filled 4f levels too high, which narrows the gap of a compound of divalent Yb or closes it."], "caution": "The crystal's structure or ground state is in some doubt; see the notes after the results.", "values": {"surface_energy_J_per_m2": 1.07, "work_function_eV": 2.96, "tensile_surface_stress_averaged_over_directions_N_per_m": 0.8, "outer_atoms_move_out_from_slab_middle_A": {"Zn": -0.34}}, "structure": {"cell": {"a": 3.545}, "sites": [["Yb", "1a", 0, 0, 0], ["Zn", "1b", 0.5, 0.5, 0.5]], "relaxed_in": "r²SCAN", "starting_structure": "a measured one from the Crystallography Open Database", "slab": {"atoms": 32, "thickness_A": 16.4, "surface_cell": {"a": 5.01, "b": 8.68, "gamma": 90.0}}}, "ground_state": {"method": "r²SCAN", "program": "dft", "energy_above_hull_meV_per_atom": 0, "magnetic_order": "none"}, "notes_on_the_results": {"notes": ["Another cut of this face gives 1.07 J/m², as the mean of its two sides.", "The remaining notes are on the crystal's structure and ground state.", "Its volume ends 7% smaller than in the measured structure from which it began, which is beyond the usual error.", "Learned potentials relaxed some other structures of this formula and put them higher, and DFT didn't calculate them, so one may still be lower.", "Spin–orbit coupling takes the ground state's density of states at the Fermi level from 0.87 to 1.59 per eV per atom. So large a change may come from a sharp peak, and is then unreliable."]}, "run_times": {"this_property": ["The learned potential PET-OMat, first guess at the structure, which DFT may not use (2 atoms): 7 s on 4 vCPUs (AMD EPYC).", "The learned potential PET-OMat, screening and relaxations of candidate slabs, 3 runs (at most 112 atoms): from 17 s (1 face) to 38 s (7 faces) on 16 vCPUs (AMD EPYC), summing to 78 s.", "r²SCAN relaxation in a fixed cell, 3 runs (cell with vacuum): from 17 s (12 atoms, 88 k-points, 4 steps) to 73 s (32 atoms, 40 k-points, 5 steps) on 16 vCPUs (AMD EPYC), summing to 1.8 min.", "r²SCAN relaxation in a fixed cell (8 atoms, 121 k-points, cell with vacuum, 4 steps): 34 s on 4 vCPUs (AMD EPYC).", "r²SCAN single point, 3 runs (cell with vacuum): from 18 s (12 atoms, 176 k-points) to 70 s (32 atoms, 77 k-points) on 16 vCPUs (AMD EPYC), summing to 1.8 min.", "r²SCAN single point, 5 runs: from 11 s (2 atoms, 4,864 k-points) to 60 s (4 atoms, 2,464 k-points) on 4 vCPUs (AMD EPYC), summing to 2.6 min.", "Together these used 91 vCPU-minutes.", "These runs were for 4 cuts of its faces together."]}}